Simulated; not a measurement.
{"formula": "Sr3Mn2N4", "space_group": "Pnna", "property": "electric field gradients and quadrupole couplings", "method": {"name": "r²SCAN", "program": "dft", "known_error": "In our tests on 74 crystals, none a known magnet or with a U, 83 quadrupole couplings lay typically 10% from the measured ones, but small ones can be far off, and in four salts with nearly degenerate d orbitals Fe's Mössbauer splittings were mostly 1.6 to 3 times too large."}, "notes": ["The gradients are for atoms at rest. Vzz is the tensor's principal value of largest size. A coupling is the size of eQVzz/h, for the isotope's tabulated quadrupole moment Q (Stone, IAEA, INDC(NDS)-0833, 2021). A site's number counts its element's sites in the structure's order.", "The gradients are those of the magnetic state, whose order, uneven filling of the orbitals or slight distortion can give a site a gradient or an asymmetry that the structure's symmetry forbids. Where it makes a site's atoms differ, the largest is given. An NQR line leaves out the hyperfine field of that order, which would split it.", "The remaining notes are on the crystal's structure and ground state.", "r²SCAN can choose the wrong magnetic order, or give one to a crystal that really has none."], "caution": "Some of these results are doubtful; see the notes after them.", "values": {"sites": {"Sr1": {"Vzz_1e21_V_per_m2": 6.83, "asymmetry": 0.08, "isotope": "87Sr", "quadrupole_coupling_size_MHz": 50.3, "highest_NQR_line_MHz": 8.38}, "Sr2": {"Vzz_1e21_V_per_m2": -6.45, "asymmetry": 0.79, "isotope": "87Sr", "quadrupole_coupling_size_MHz": 47.6, "highest_NQR_line_MHz": 7.52}, "Mn1": {"Vzz_1e21_V_per_m2": -1.79, "asymmetry": 0.72, "Vzz_axis": "at 76° to its shortest bond (to N)", "isotope": "55Mn", "quadrupole_coupling_size_MHz": 14.3, "highest_NQR_line_MHz": 3.97}, "Mn2": {"Vzz_1e21_V_per_m2": -5.09, "asymmetry": 0.44, "Vzz_axis": "at 22° to its shortest bond (to N)", "isotope": "55Mn", "quadrupole_coupling_size_MHz": 40.6, "highest_NQR_line_MHz": 11.8}, "N1": {"Vzz_1e21_V_per_m2": 1.48, "asymmetry": 0.12, "isotope": "14N", "quadrupole_coupling_size_MHz": 0.733, "highest_NQR_line_MHz": 0.571}, "N2": {"Vzz_1e21_V_per_m2": 1.1, "asymmetry": 0.89, "isotope": "14N", "quadrupole_coupling_size_MHz": 0.542, "highest_NQR_line_MHz": 0.526}}}, "structure": {"cell": {"a": 5.852, "b": 10.029, "c": 9.561}, "sites": [["Sr", "4c", 0.25, 0, 0.0993], ["Sr", "8e", 0.1075, 0.1581, 0.4151], ["Mn", "4c", 0.25, 0, 0.7659], ["Mn", "4d", 0.6323, 0.25, 0.25], ["N", "8e", 0.0138, 0.0818, 0.666], ["N", "8e", 0.1397, 0.6382, 0.6304]], "relaxed_in": "r²SCAN", "starting_structure": "a calculated one from the Materials Project"}, "ground_state": {"method": "r²SCAN", "program": "dft", "energy_above_hull_meV_per_atom": 9, "magnetic_order": "antiferromagnetic"}, "notes_on_the_results": {"notes": ["By Löwdin's projections, Mn1's d orbitals hold 5.47 electrons, and dxy + dx²−y² − (dxz + dyz)/2 − dz² is −0.09, with z along the axis of Vzz; Mn2's d orbitals hold 5.47 electrons, and dxy + dx²−y² − (dxz + dyz)/2 − dz² is +0.05, with z along the axis of Vzz. These counts move charge from anions to cations, so they compare only between sites with like neighbours, and to about 0.03 electron. A positive imbalance makes Vzz more positive, but uneven p orbitals, which aren't counted, often outweigh it.", "Where the asymmetry is near 1, Vzz's sign and axis say little.", "The remaining notes are on the crystal's structure and ground state.", "Without a U, the gap in r²SCAN of a compound with moments on an open d shell can be several times too narrow."]}, "run_times": {"this_property": ["r²SCAN single point with electric field gradients (72 atoms, 96 k-points, spin-polarised): 6.5 min on 16 vCPUs (AMD EPYC).", "r²SCAN single point (72 atoms, 96 k-points, spin-polarised): 8.7 min on 16 vCPUs (AMD EPYC).", "Together these used 4.0 vCPU-hours."]}}